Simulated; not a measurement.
{"formula": "Cu8Fe2O5(PO4)4", "space_group": "C2/m", "property": "relaxed structure and formation energy", "method": {"name": "r²SCAN+U (U = 3 eV on Cu and 2.5 eV on Fe)", "program": "dft", "known_error": "On oxides, oxysalts and halides of mono- and divalent Cu in our tests, each left out of the fit of its elements' energies, it missed measured formation enthalpies by 0.02 eV per atom on average. Its competing phases and elements may have used one too. Put on one zero, their energies agreed within 0.13 meV per atom in nine of ten, but about one magnetic run in fifty ended in another state."}, "notes": ["A learned potential took the relaxation's first steps, and DFT finished it. No distortion of lower symmetry was looked for, except any that an order of spins or orbitals brings, so the crystal may be unstable against one.", "The hull is built from a list of measured and predicted phases of these elements, in the same method. Most of those were relaxed by a learned potential and then loosely by DFT, which in a few left the potential's cell as it was.", "The energies of the metals with a U, and of O₂, F₂ and Cl₂, each have a shift that is fitted to measured formation enthalpies.", "A label such as Cu1 counts that element's sites, in the structure's order.", "Our list of phases has no other structure of this formula, so none was compared.", "Its gap is called direct or indirect in the zone of the magnetic cell, which is twice as large as the crystal's primitive cell and folds its bands.", "In our tests on ten oxides and oxychlorides of divalent Cu, the gap in r²SCAN with a U missed measured ones by 0.4 eV on average, and was from 1.0 too narrow to 0.4 too wide.", "r²SCAN+U can choose the wrong magnetic order, or give one to a crystal that really has none.", "Where Cu is beyond divalent, the gap and the moments can be false: r²SCAN with a U gave both to LaCuO₃, whose films are paramagnetic metals (Wang et al., arXiv:2504.07369, 2025)."], "caution": "Some of these results are doubtful; see the notes after them.", "structure": {"cell": {"a": 15.983, "b": 5.965, "c": 9.584, "beta": 114.37}, "sites": [["Cu", "4i", 0.0306, 0, 0.817], ["Cu", "4i", 0.1301, 0, 0.1334], ["Cu", "8j", 0.1144, 0.2446, 0.4464], ["Fe", "4e", 0.25, 0.25, 0], ["P", "4i", 0.2701, 0, 0.7222], ["P", "4i", 0.4173, 0, 0.2922], ["O", "2a", 0, 0, 0], ["O", "4i", 0.1013, 0, 0.3071], ["O", "4i", 0.1603, 0, 0.9491], ["O", "4i", 0.1696, 0, 0.6011], ["O", "4i", 0.3393, 0, 0.6511], ["O", "4i", 0.3401, 0, 0.1251], ["O", "4i", 0.3741, 0, 0.4121], ["O", "8j", 0.0266, 0.2862, 0.6854], ["O", "8j", 0.2163, 0.2897, 0.1777]], "relaxed_in": "r²SCAN+U (U = 3 eV on Cu and 2.5 eV on Fe)", "before_relaxation": {"source": "a calculated one from the Materials Project", "space_group": "C2/m", "cell": {"a": 16.17, "b": 6.047, "c": 9.638, "beta": 114.14}, "sites": [["Cu", "4i", 0.032, 0, 0.8151], ["Cu", "4i", 0.13, 0, 0.1357], ["Cu", "8j", 0.1164, 0.2432, 0.4506], ["Fe", "4e", 0.25, 0.25, 0], ["P", "4i", 0.2703, 0, 0.7208], ["P", "4i", 0.4184, 0, 0.2879], ["O", "2a", 0, 0, 0], ["O", "4i", 0.1, 0, 0.3075], ["O", "4i", 0.1609, 0, 0.9491], ["O", "4i", 0.1684, 0, 0.6045], ["O", "4i", 0.3355, 0, 0.6425], ["O", "4i", 0.3397, 0, 0.1231], ["O", "4i", 0.3779, 0, 0.411], ["O", "8j", 0.0254, 0.2875, 0.6924], ["O", "8j", 0.2146, 0.2908, 0.178]]}}, "values": {"formation_energy_eV_per_atom": -1.639, "energy_above_hull_meV_per_atom": 16, "band_gap_eV": 1.29, "gap_is_direct": true, "least_direct_gap_eV": 1.29, "density_g_per_cm3": 4.31, "volume_Å3_per_atom": 11.89, "magnetic_order": "antiferromagnetic", "kind_of_order_is_decided_in_this_method": true, "net_moment_μB_per_formula_unit": 0.0, "dimensions_of_bonding": 3, "is_polar": false, "nearest_neighbours_Å": {"P–O": 1.52, "Cu–O": 1.9, "Fe–O": 1.98}, "neighbours": {"Cu1, Cu2 and Cu3": "5 O at 1.90 to 2.14 Å", "Fe": "6 O (2 at 1.98, 2 at 2.00 and 2 at 2.08 Å) [FeO₆ octahedron, angles 82 to 98°]", "P1 and P2": "4 O at 1.52 to 1.57 Å", "O1": "4 Cu (2 at 1.94 and 2 at 2.01 Å)", "O2": "4 Cu (1 at 1.90, 2 at 1.93 and 1 at 1.95 Å)", "O3": "2 Cu at 1.93 and 2.01 Å and 2 Fe at 1.98 Å", "O4, O5, O7 and O8": "1 P at 1.52 to 1.56 Å and 2 Cu at 2.00 to 2.11 Å", "O6": "1 P at 1.57 Å and 2 Fe at 2.08 Å", "O9": "1 P at 1.54 Å, 1 Fe at 2.00 Å and 1 Cu at 2.14 Å"}, "shortest_distances_of_other_pairs_Å": {"Cu–Cu": 2.78, "Fe–Fe": 2.98, "Cu–Fe": 3.09}, "lowest_mixture_of_other_formulas": [{"formula": "CuFeO(PO4)", "space_group": "Pnma", "share_of_atoms": 0.457, "formation_energy_eV_per_atom": -1.875, "structure_is_from": "the Materials Project"}, {"formula": "Cu3(PO4)2", "space_group": "P-1", "share_of_atoms": 0.371, "formation_energy_eV_per_atom": -1.772, "structure_is_from": "the Materials Project"}, {"formula": "CuO", "space_group": "C2/c", "share_of_atoms": 0.171, "formation_energy_eV_per_atom": -0.813, "structure_is_from": "the Materials Project"}], "energy_above_that_mixture_meV_per_atom": 16}, "notes_on_the_results": {"notes": ["The formation energy is relative to Cu's fitted energy, Fe's fitted energy, black P (measured enthalpies start from red P or else from white P, which lies higher) and O₂'s fitted energy.", "The relaxed crystal is itself among the listed phases, one from the Materials Project, and the Materials Project or the COD lists a sample in its space group.", "Occupations of the d shells' natural orbitals, out of 1 for each spin, with U = 3 eV on Cu and 2.5 eV on Fe: Cu1, majority 1.00 × 2, 0.99 × 2, 0.98 and minority 1.00 × 3, 0.99, 0.32; Cu2, majority 1.00, 0.99 × 3, 0.98 and minority 1.00 × 3, 0.99, 0.33; Cu3, majority 1.00 × 3, 0.99 × 2 and minority 1.00 × 3, 0.99, 0.30; Fe, majority 1.00 × 3, 0.99 × 2 and minority 0.28, 0.21, 0.09 × 2, 0.07.", "The electrons with a U may settle in several states, and this is the lowest that a search found in this cell."]}, "run_times": {"relaxation_and_ground_state": ["The learned potential PET-OMat, first guess at the structure, which DFT may not use (35 atoms): 11 s on 4 vCPUs (Intel Xeon).", "r²SCAN+U single point, 33 runs: from 9 s (35 atoms, 45 k-points, light settings) to 2.7 min (70 atoms, 32 k-points, spin-polarised, light settings) on 16 vCPUs, summing to 23 min.", "r²SCAN+U search for the lowest filling of the orbitals (35 atoms, 9 k-points, spin-polarised, light settings): 13 min on 4 vCPUs (AMD EPYC).", "r²SCAN+U search for the lowest filling of the orbitals (70 atoms, 5 k-points, spin-polarised, light settings): 29 s on 16 vCPUs (AMD EPYC).", "r²SCAN+U relaxation, 4 runs (spin-polarised): from 36 s (35 atoms, 45 k-points, 7 steps) to 2.2 min (70 atoms, 15 k-points, 8 steps) on 16 vCPUs (AMD EPYC), summing to 5.4 min.", "r²SCAN+U single point with band energies, 2 runs (70 atoms, 54 k-points, spin-polarised): 86 s (bands at 16 k-points) and 2.1 min (bands at 37 k-points) on 16 vCPUs (AMD EPYC).", "Together these used 9.6 vCPU-hours."]}}